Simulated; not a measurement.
{"formula": "HoPt4In", "space_group": "F-43m", "property": "plasma frequency and Fermi velocity", "method": {"name": "r²SCAN", "program": "Our DFT code and BoltzTraP2 26.3.1", "known_error": "In our tests on 28 metals, its plasma frequencies missed the measured ones by 13% in the median and were mostly too high, most of all in the magnets Fe and FeSn, at 1.7 and 2.6 times the measured."}, "notes": ["BoltzTraP2 interpolated the bands from 72 irreducible k-points. The sums over the Fermi surface are at 300 K, without spin–orbit coupling. The plasma frequency is Drude's, unscreened. All electrons are taken to have one mean free path λ, which isn't calculated. Correlations that make electrons heavier are left out.", "The remaining notes are on the crystal's structure and ground state.", "Ho is calculated as trivalent, with its 4f electrons held in the core, so their moment and levels are left out. Its PAW file is pslibrary's, regenerated with an added f projector that was set by agreement with VASP.", "The ground state's values with spin–orbit coupling are our DFT code's without it, plus the changes that VASP finds in r²SCAN, since our DFT code can't add it with our PAW files that hold 4f electrons in the core."], "structure": {"cell": {"a": 7.57}, "sites": [["Ho", "4a", 0, 0, 0], ["Pt", "16e", 0.6246, 0.6246, 0.6246], ["In", "4c", 0.25, 0.25, 0.25]], "relaxed_in": "r²SCAN", "starting_structure": "a calculated one from the Materials Project"}, "values": {"plasma_frequency_eV": 3.76, "rms_fermi_velocity_1e5_m_per_s": 4.08, "resistivity_times_mean_free_path_1e-16_ohm_m2": 14.7}, "ground_state": {"method": "r²SCAN", "program": "our DFT code", "energy_above_hull_meV_per_atom": 84, "magnetic_order_without_4f_moments": "none"}, "notes_on_the_results": {"notes": ["On their own k-mesh, these sums have 0.59 states per eV and atom at the Fermi level."]}, "run_times": {"this_property": ["Our DFT code, r²SCAN single point with band energies, 3 runs (6 atoms, 432 k-points): from 9 s (bands at 35 k-points) to 28 s (bands at 320 k-points) on 4 vCPUs (AMD EPYC), summing to 51 s.", "BoltzTraP2, band interpolation and Boltzmann transport, 2 runs (6 atoms, 3 bands): 4 s (72 irreducible k-points) and 5 s (35 irreducible k-points) on 4 vCPUs (AMD EPYC).", "Together these used 4.0 vCPU-minutes."]}}